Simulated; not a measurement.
{"formula": "WRuPt4", "space_group": "C2/m", "property": "Bader charges", "method": {"name": "r²SCAN, with Bader's analysis of the density", "program": "our DFT code", "known_error": "In our tests on over 100 crystals, our DFT code's and VASP's mean charges of an element differed by 0.01 e in the median, and by about 0.3 e at most, in perchlorates, where our DFT code's match a calculation with all the electrons."}, "notes": ["Sites are numbered by element in the order of the structure's list, and are given only where an element's atoms differ by 0.05 e or more.", "A Bader charge is not an oxidation state: in a salt it's usually smaller, and in an alloy it also counts how the atoms share the space.", "Our own script averages the atoms' charges, and gives any maximum of the density on a bond between two like atoms of a non-metal or metalloid to those atoms.", "Electrons between the atoms, as in an electride, count as an atom's unless the density has a maximum there.", "The values leave out spin–orbit coupling."], "caution": "The crystal's structure or ground state is in some doubt; see the notes after the results.", "values": {"mean_charges_e": {"W": 1.34, "Ru": 0.3, "Pt": -0.41}, "charges_of_unlike_sites_e": {"Pt1": -0.46, "Pt2": -0.36}, "mean_basin_volumes_Å3": {"W": 12.7, "Ru": 13.5, "Pt": 15.8}}, "structure": {"cell": {"a": 4.798, "b": 8.28, "c": 4.791, "beta": 109.91}, "sites": [["W", "2a", 0, 0, 0], ["Ru", "2d", 0, 0.5, 0.5], ["Pt", "4g", 0, 0.3364, 0], ["Pt", "4h", 0, 0.1626, 0.5]], "relaxed_in": "r²SCAN", "starting_structure": "a calculated one from the Alexandria database"}, "ground_state": {"method": "r²SCAN", "program": "our DFT code", "energy_above_hull_meV_per_atom": 39, "magnetic_order": "ferromagnetic", "kind_of_order_is_decided_in_this_method": false}, "notes_on_the_results": {"notes": ["The remaining notes are on the crystal's structure and ground state.", "The magnetic order is undecided, since the lowest states are too close to rank with confidence. DFT often gives a metal weak moments that the real one lacks, so this one's may not be real.", "The ground state leaves out spin–orbit coupling, which is strong on Ru, and can change or remove the moments, and with them the order and any gap.", "A further run with spin–orbit coupling ended with markedly other moments than the ground state's, which may or may not be the coupling's doing."]}, "run_times": {"this_property": ["Our DFT code, r²SCAN single point with Bader charges (6 atoms, 1,080 k-points, spin-polarised): 48 s on 16 vCPUs (AMD EPYC)."]}}